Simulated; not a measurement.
{"series": "Responses to fields and strains: GaN with 2 Mg on cation sites and 2 X on cation sites, in a cell of 48 formula units, stress-free", "what_changes": "the element X", "about": "These values are gathered from the members' own records, and the series may have further members that aren't given here. A pair of members is compared in the methods that have both. The methods disagree on it if two put it in opposite orders, each by more than any stated margin, and it's otherwise too close to tell if one is within that margin. Signs are counted likewise. A percentage is null where the mean size is within the margin. Agreement between methods doesn't show that they're right.", "quantities": [{"quantity": "the wurtzite phase's static permittivity along c", "methods_and_checks": ["DFT, for one domain at 0 K, from structures that the learned potential PET-MAD proposed. Each functional has its own relaxations. Against measurements, the static permittivity of stress-free cells in r²SCAN+rVV10 had errors of +0 to +1% (2 values) in GaN."], "members": [{"member": "Ti", "r²SCAN+rVV10": 11.02, "r²SCAN": 11.11, "PBEsol": 11.72, "LDA": 11.25, "HSE06": 10.77}, {"member": "Zr", "r²SCAN+rVV10": 11.12, "r²SCAN": 11.21, "PBEsol": 11.81, "LDA": 11.33, "HSE06": 10.87}, {"member": "Hf", "r²SCAN+rVV10": 10.9, "r²SCAN": 10.99, "PBEsol": 11.58, "LDA": 11.11, "HSE06": 10.67}, {"member": "Si", "r²SCAN+rVV10": 10.47, "r²SCAN": 10.57, "PBEsol": 11.12, "LDA": 10.66, "HSE06": 10.24}, {"member": "Ge", "r²SCAN+rVV10": 10.52, "r²SCAN": 10.61, "PBEsol": 11.19, "LDA": 10.71, "HSE06": 10.27}, {"member": "Sn", "r²SCAN+rVV10": 10.74, "r²SCAN": 10.83, "PBEsol": 11.44, "LDA": 10.94, "HSE06": 10.45}], "agreement": {"margin": 0.05, "all methods": {"on_each_member's_sign": {"agree": 6, "disagree": 0}, "on_each_pair's_order": {"agree": 14, "disagree": 0, "too_close_to_tell": 1}}, "r²SCAN against r²SCAN+rVV10": {"on_each_member's_sign": {"agree": 6, "disagree": 0}, "on_each_pair's_order": {"agree": 14, "disagree": 0, "too_close_to_tell": 1}, "mean_difference": 0.0917, "mean_absolute_difference_as_percent_of_the_mean_size": 0.8, "mean_absolute_difference_in_changes_between_members_as_percent_of_their_mean_size": 1.0}, "PBEsol against r²SCAN+rVV10": {"on_each_member's_sign": {"agree": 6, "disagree": 0}, "on_each_pair's_order": {"agree": 14, "disagree": 0, "too_close_to_tell": 1}, "mean_difference": 0.682, "mean_absolute_difference_as_percent_of_the_mean_size": 6.3, "mean_absolute_difference_in_changes_between_members_as_percent_of_their_mean_size": 7.1}, "LDA against r²SCAN+rVV10": {"on_each_member's_sign": {"agree": 6, "disagree": 0}, "on_each_pair's_order": {"agree": 14, "disagree": 0, "too_close_to_tell": 1}, "mean_difference": 0.205, "mean_absolute_difference_as_percent_of_the_mean_size": 1.9, "mean_absolute_difference_in_changes_between_members_as_percent_of_their_mean_size": 5.5}, "HSE06 against r²SCAN+rVV10": {"on_each_member's_sign": {"agree": 6, "disagree": 0}, "on_each_pair's_order": {"agree": 14, "disagree": 0, "too_close_to_tell": 1}, "mean_difference": -0.25, "mean_absolute_difference_as_percent_of_the_mean_size": 2.3, "mean_absolute_difference_in_changes_between_members_as_percent_of_their_mean_size": 7.3}}}, {"quantity": "the wurtzite phase's e33, in C/m²", "methods_and_checks": ["DFT, for one domain at 0 K, from structures that the learned potential PET-MAD proposed. Each functional has its own relaxations. This quantity wasn't checked against measurements in GaN."], "members": [{"member": "Ti", "r²SCAN+rVV10": 0.85, "r²SCAN": 0.79, "PBEsol": 0.82, "LDA": 0.89, "HSE06": 0.82}, {"member": "Zr", "r²SCAN+rVV10": 0.97, "r²SCAN": 0.9, "PBEsol": 0.93, "LDA": 1.0, "HSE06": 0.94}, {"member": "Hf", "r²SCAN+rVV10": 0.94, "r²SCAN": 0.87, "PBEsol": 0.9, "LDA": 0.96, "HSE06": 0.92}, {"member": "Si", "r²SCAN+rVV10": 0.82, "r²SCAN": 0.75, "PBEsol": 0.78, "LDA": 0.85, "HSE06": 0.8}, {"member": "Ge", "r²SCAN+rVV10": 0.81, "r²SCAN": 0.75, "PBEsol": 0.77, "LDA": 0.84, "HSE06": 0.79}, {"member": "Sn", "r²SCAN+rVV10": 0.87, "r²SCAN": 0.8, "PBEsol": 0.82, "LDA": 0.89, "HSE06": 0.84}], "agreement": {"margin": 0.015, "all methods": {"on_each_member's_sign": {"agree": 6, "disagree": 0}, "on_each_pair's_order": {"agree": 13, "disagree": 0, "too_close_to_tell": 2}}, "r²SCAN against r²SCAN+rVV10": {"on_each_member's_sign": {"agree": 6, "disagree": 0}, "on_each_pair's_order": {"agree": 13, "disagree": 0, "too_close_to_tell": 2}, "mean_difference": -0.0667, "mean_absolute_difference_as_percent_of_the_mean_size": 7.6, "mean_absolute_difference_in_changes_between_members_as_percent_of_their_mean_size": 6.8}, "PBEsol against r²SCAN+rVV10": {"on_each_member's_sign": {"agree": 6, "disagree": 0}, "on_each_pair's_order": {"agree": 13, "disagree": 0, "too_close_to_tell": 2}, "mean_difference": -0.04, "mean_absolute_difference_as_percent_of_the_mean_size": 4.6, "mean_absolute_difference_in_changes_between_members_as_percent_of_their_mean_size": 8.5}, "LDA against r²SCAN+rVV10": {"on_each_member's_sign": {"agree": 6, "disagree": 0}, "on_each_pair's_order": {"agree": 13, "disagree": 0, "too_close_to_tell": 2}, "mean_difference": 0.0283, "mean_absolute_difference_as_percent_of_the_mean_size": 3.2, "mean_absolute_difference_in_changes_between_members_as_percent_of_their_mean_size": 11.0}, "HSE06 against r²SCAN+rVV10": {"on_each_member's_sign": {"agree": 6, "disagree": 0}, "on_each_pair's_order": {"agree": 14, "disagree": 0, "too_close_to_tell": 1}, "mean_difference": -0.025, "mean_absolute_difference_as_percent_of_the_mean_size": 2.9, "mean_absolute_difference_in_changes_between_members_as_percent_of_their_mean_size": 7.6}}}, {"quantity": "the wurtzite phase's d33 with its plane clamped, in pm/V", "methods_and_checks": ["DFT, for one domain at 0 K, from structures that the learned potential PET-MAD proposed. Each functional has its own relaxations. This quantity wasn't checked against measurements in GaN."], "members": [{"member": "Ti", "r²SCAN+rVV10": 2.27, "r²SCAN": 2.12, "PBEsol": 2.32, "LDA": 2.34, "HSE06": 2.2}, {"member": "Zr", "r²SCAN+rVV10": 2.68, "r²SCAN": 2.51, "PBEsol": 2.73, "LDA": 2.75, "HSE06": 2.62}, {"member": "Hf", "r²SCAN+rVV10": 2.57, "r²SCAN": 2.41, "PBEsol": 2.61, "LDA": 2.62, "HSE06": 2.54}, {"member": "Si", "r²SCAN+rVV10": 2.06, "r²SCAN": 1.92, "PBEsol": 2.09, "LDA": 2.11, "HSE06": 2.02}, {"member": "Ge", "r²SCAN+rVV10": 2.08, "r²SCAN": 1.94, "PBEsol": 2.09, "LDA": 2.12, "HSE06": 2.03}, {"member": "Sn", "r²SCAN+rVV10": 2.27, "r²SCAN": 2.12, "PBEsol": 2.29, "LDA": 2.3, "HSE06": 2.21}], "agreement": {"margin": 0.05, "all methods": {"on_each_member's_sign": {"agree": 6, "disagree": 0}, "on_each_pair's_order": {"agree": 13, "disagree": 0, "too_close_to_tell": 2}}, "r²SCAN against r²SCAN+rVV10": {"on_each_member's_sign": {"agree": 6, "disagree": 0}, "on_each_pair's_order": {"agree": 13, "disagree": 0, "too_close_to_tell": 2}, "mean_difference": -0.152, "mean_absolute_difference_as_percent_of_the_mean_size": 6.5, "mean_absolute_difference_in_changes_between_members_as_percent_of_their_mean_size": 4.6}, "PBEsol against r²SCAN+rVV10": {"on_each_member's_sign": {"agree": 6, "disagree": 0}, "on_each_pair's_order": {"agree": 13, "disagree": 0, "too_close_to_tell": 2}, "mean_difference": 0.0333, "mean_absolute_difference_as_percent_of_the_mean_size": 1.4, "mean_absolute_difference_in_changes_between_members_as_percent_of_their_mean_size": 6.6}, "LDA against r²SCAN+rVV10": {"on_each_member's_sign": {"agree": 6, "disagree": 0}, "on_each_pair's_order": {"agree": 13, "disagree": 0, "too_close_to_tell": 2}, "mean_difference": 0.0517, "mean_absolute_difference_as_percent_of_the_mean_size": 2.2, "mean_absolute_difference_in_changes_between_members_as_percent_of_their_mean_size": 6.3}, "HSE06 against r²SCAN+rVV10": {"on_each_member's_sign": {"agree": 6, "disagree": 0}, "on_each_pair's_order": {"agree": 13, "disagree": 0, "too_close_to_tell": 2}, "mean_difference": -0.0517, "mean_absolute_difference_as_percent_of_the_mean_size": 2.2, "mean_absolute_difference_in_changes_between_members_as_percent_of_their_mean_size": 5.9}}}, {"quantity": "the wurtzite phase's thickness coupling kt², in %", "methods_and_checks": ["DFT, for one domain at 0 K, from structures that the learned potential PET-MAD proposed. Each functional has its own relaxations. This quantity wasn't checked against measurements in GaN."], "members": [{"member": "Ti", "r²SCAN+rVV10": 1.9, "r²SCAN": 1.7, "PBEsol": 1.8, "LDA": 2.0, "HSE06": 1.9}, {"member": "Zr", "r²SCAN+rVV10": 2.6, "r²SCAN": 2.2, "PBEsol": 2.4, "LDA": 2.7, "HSE06": 2.5}, {"member": "Hf", "r²SCAN+rVV10": 2.4, "r²SCAN": 2.1, "PBEsol": 2.2, "LDA": 2.5, "HSE06": 2.4}, {"member": "Si", "r²SCAN+rVV10": 1.8, "r²SCAN": 1.5, "PBEsol": 1.6, "LDA": 1.9, "HSE06": 1.7}, {"member": "Ge", "r²SCAN+rVV10": 1.8, "r²SCAN": 1.5, "PBEsol": 1.6, "LDA": 1.8, "HSE06": 1.7}, {"member": "Sn", "r²SCAN+rVV10": 2.0, "r²SCAN": 1.7, "PBEsol": 1.8, "LDA": 2.1, "HSE06": 2.0}], "agreement": {"margin": 0.15, "all methods": {"on_each_member's_sign": {"agree": 6, "disagree": 0}, "on_each_pair's_order": {"agree": 10, "disagree": 0, "too_close_to_tell": 5}}, "r²SCAN against r²SCAN+rVV10": {"on_each_member's_sign": {"agree": 6, "disagree": 0}, "on_each_pair's_order": {"agree": 10, "disagree": 0, "too_close_to_tell": 5}, "mean_difference": -0.3, "mean_absolute_difference_as_percent_of_the_mean_size": 14.4, "mean_absolute_difference_in_changes_between_members_as_percent_of_their_mean_size": 16.9}, "PBEsol against r²SCAN+rVV10": {"on_each_member's_sign": {"agree": 6, "disagree": 0}, "on_each_pair's_order": {"agree": 11, "disagree": 0, "too_close_to_tell": 4}, "mean_difference": -0.183, "mean_absolute_difference_as_percent_of_the_mean_size": 8.8, "mean_absolute_difference_in_changes_between_members_as_percent_of_their_mean_size": 8.5}, "LDA against r²SCAN+rVV10": {"on_each_member's_sign": {"agree": 6, "disagree": 0}, "on_each_pair's_order": {"agree": 11, "disagree": 0, "too_close_to_tell": 4}, "mean_difference": 0.0833, "mean_absolute_difference_as_percent_of_the_mean_size": 4.0, "mean_absolute_difference_in_changes_between_members_as_percent_of_their_mean_size": 8.5}, "HSE06 against r²SCAN+rVV10": {"on_each_member's_sign": {"agree": 6, "disagree": 0}, "on_each_pair's_order": {"agree": 10, "disagree": 0, "too_close_to_tell": 5}, "mean_difference": -0.05, "mean_absolute_difference_as_percent_of_the_mean_size": 2.4, "mean_absolute_difference_in_changes_between_members_as_percent_of_their_mean_size": 15.3}}}, {"quantity": "the wurtzite phase's C33, in GPa", "methods_and_checks": ["DFT, for one domain at 0 K, from structures that the learned potential PET-MAD proposed. Each functional has its own relaxations. Against measurements, the stiffness of stress-free cells in r²SCAN+rVV10 had errors of −2 to +5% (5 values) in GaN."], "members": [{"member": "Ti", "r²SCAN+rVV10": 375.0, "r²SCAN": 371.0, "PBEsol": 354.0, "LDA": 378.0, "HSE06": 374.0}, {"member": "Zr", "r²SCAN+rVV10": 362.0, "r²SCAN": 358.0, "PBEsol": 342.0, "LDA": 365.0, "HSE06": 360.0}, {"member": "Hf", "r²SCAN+rVV10": 365.0, "r²SCAN": 361.0, "PBEsol": 344.0, "LDA": 368.0, "HSE06": 363.0}, {"member": "Si", "r²SCAN+rVV10": 396.0, "r²SCAN": 392.0, "PBEsol": 374.0, "LDA": 400.0, "HSE06": 394.0}, {"member": "Ge", "r²SCAN+rVV10": 392.0, "r²SCAN": 387.0, "PBEsol": 370.0, "LDA": 396.0, "HSE06": 390.0}, {"member": "Sn", "r²SCAN+rVV10": 381.0, "r²SCAN": 377.0, "PBEsol": 360.0, "LDA": 386.0, "HSE06": 380.0}], "agreement": {"margin": 1.5, "all methods": {"on_each_member's_sign": {"agree": 6, "disagree": 0}, "on_each_pair's_order": {"agree": 15, "disagree": 0}}, "r²SCAN against r²SCAN+rVV10": {"on_each_member's_sign": {"agree": 6, "disagree": 0}, "on_each_pair's_order": {"agree": 15, "disagree": 0}, "mean_difference": -4.17, "mean_absolute_difference_as_percent_of_the_mean_size": 1.1, "mean_absolute_difference_in_changes_between_members_as_percent_of_their_mean_size": 1.9}, "PBEsol against r²SCAN+rVV10": {"on_each_member's_sign": {"agree": 6, "disagree": 0}, "on_each_pair's_order": {"agree": 15, "disagree": 0}, "mean_difference": -21.2, "mean_absolute_difference_as_percent_of_the_mean_size": 5.6, "mean_absolute_difference_in_changes_between_members_as_percent_of_their_mean_size": 5.1}, "LDA against r²SCAN+rVV10": {"on_each_member's_sign": {"agree": 6, "disagree": 0}, "on_each_pair's_order": {"agree": 15, "disagree": 0}, "mean_difference": 3.67, "mean_absolute_difference_as_percent_of_the_mean_size": 1.0, "mean_absolute_difference_in_changes_between_members_as_percent_of_their_mean_size": 5.4}, "HSE06 against r²SCAN+rVV10": {"on_each_member's_sign": {"agree": 6, "disagree": 0}, "on_each_pair's_order": {"agree": 15, "disagree": 0}, "mean_difference": -1.67, "mean_absolute_difference_as_percent_of_the_mean_size": 0.4, "mean_absolute_difference_in_changes_between_members_as_percent_of_their_mean_size": 3.1}}}]}